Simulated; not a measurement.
{"formula": "LiSrAlSb2", "space_group": "P3m1", "property": "spin–orbit splittings at the band edges", "method": {"name": "r²SCAN with spin–orbit coupling", "program": "dft", "known_error": "In our tests on 11 semiconductors with no atom heavier than tellurium, r²SCAN's split-off energies were typically 5% under the measured ones (in Carrier and Wei, arXiv:cond-mat/0403409), while its gaps are usually too narrow, and its spin splittings have had only one test against measurement (Sakano et al., arXiv:1205.3005)."}, "notes": ["The bands, and so the gap, were made self-consistent with spin–orbit coupling, with no atom moved.", "The remaining notes are on the crystal's structure and ground state.", "The ground state's two gaps alone don't show whether spin–orbit coupling has inverted the bands.", "With spin–orbit coupling a gap in r²SCAN+rVV10 is usually too narrow, unless the bands are inverted, so it needn't be nearer the real one than the gap without."], "caution": "Some of these results are doubtful; see the notes after them.", "structure": {"cell": {"a": 4.538, "c": 7.779}, "sites": [["Li", "1a", 0, 0, 0], ["Sr", "1b", "1/3", "2/3", 0.3409], ["Al", "1c", "2/3", "1/3", 0.7644], ["Sb", "1a", 0, 0, 0.6301], ["Sb", "1c", "2/3", "1/3", 0.0984]], "relaxed_in": "r²SCAN+rVV10", "starting_structure": "a calculated one from the Materials Project"}, "values": {"r²SCAN_gap_without_the_coupling_eV": 0.29, "r²SCAN_gap_with_the_coupling_eV": 0.09, "valence_top_at": "Γ", "conduction_bottom_at": "Γ", "valence_spin_splitting_meV": 0, "valence_spin_splitting_coefficient_α_eV_Å": "under 0.05", "conduction_spin_splitting_meV": 0, "conduction_spin_splitting_coefficient_α_eV_Å": 0.17}, "ground_state": {"method": "r²SCAN+rVV10", "program": "dft", "energy_above_hull_meV_per_atom": 41, "magnetic_order": "none"}, "notes_on_the_results": {"notes": ["In so narrow a gap the coupling may have inverted the bands, which this calculation doesn't check.", "r²SCAN's gap with the coupling, 0.09 eV, is well under HSE06's with spin–orbit coupling, 0.22, which can make the spin splittings many times too large.", "Without the coupling, the valence edge at Γ has three levels within 651 meV. With it, the second pair of levels there lies 284 meV lower than the first, and the third 997 meV lower. The closest fit to one threefold level has a split-off energy of 608 meV. That doesn't count as a value, since levels so far apart may be unrelated, and fit by chance.", "Without the coupling, the conduction edge isn't a threefold level that lies clear of the other bands, so it gets no split-off energy.", "Spins at the valence edge: the band's two branches lie within 1 meV of each other. Near Γ they have no splitting that is linear in k, or one with a coefficient under 0.05 eV Å.", "Spins at the conduction edge: the band's two branches lie within 1 meV of each other. Near Γ they part by 2αk, with a linear coefficient α of 0.17 eV Å across [0 0 1] and next to nothing along it. The spins circle round the point at right angles to k, in Rashba's pattern. Their component along any one axis makes up at most 50% of their squared length, with each direction of k weighted by its splitting squared. Rashba's pattern makes up 100% of the spins' squared length, with the same weights.", "The remaining notes are on the crystal's structure and ground state.", "The crystal lies 41 meV per atom above another structure of this formula, one from our own calculations in space group P2/m.", "In r²SCAN+rVV10, a gap as narrow as this crystal's is often half the real one, or less."]}, "run_times": {"this_property": ["r²SCAN single point, 2 runs (5 atoms): 7 s (75 k-points) and 14 s (320 k-points) on 4 vCPUs (Intel Xeon).", "r²SCAN single point with band energies, 3 runs (5 atoms, 196 k-points): from 12 s (bands at 3 k-points) to 26 s (bands at 117 k-points) on 4 vCPUs (Intel Xeon), summing to 51 s.", "r²SCAN+SOC single point with band energies (5 atoms, 144 k-points, with a search for the band edges over many further k-points): 11 s on 16 vCPUs (Intel Xeon).", "Together these used 7.7 vCPU-minutes."]}}